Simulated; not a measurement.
{"formula": "MgZn2N2", "space_group": "P-3m1", "property": "point defect", "of": {"defect": "N vacancy"}, "method": {"name": "r²SCAN supercell at one k-point, searched from several starting structures in PBEsol, corrected for its size, and set against HSE06's band edges", "program": "VASP 6.6.1, with our DFT code for the band edges and the permittivity, and pydefect 0.10.1 for the correction", "known_error": "Seven anion vacancies' levels were 0.6 eV from measured ones on average; formation energies were 0.5 eV off for Schottky and Frenkel pairs, nearly all in halides, and a like calculation of neutral oxygen vacancies was 0.8 eV off."}, "notes": ["Charges from +3 to +1 were calculated, in a supercell of 90 atoms whose images lie 9.9 Å apart. There, at one mean-value k-point, away from Γ, VASP relaxed five defect structures with PBEsol, and then, with r²SCAN, the best at each charge that the defect held. A relaxation stops, often at its first step in the second functional, once it is predicted to gain under 4 meV more in the first or 8 meV in the second, and that gain is counted. One that runs out of steps may have up to 50 meV left. The size correction (after Kumagai and Oba) uses a static permittivity of 18 to 59 by axis."], "caution": "Some of these results are doubtful; see the notes after them.", "values": {"host_band_gap_eV": 1.45, "stable_charges": [1, 0], "further_charges_may_be_stable": true, "transition_levels": [{"charges": "+1/0", "above_valence_band_eV": 1.45, "below_conduction_band_eV": 0.0, "kind": "shallow donor"}], "formation_energy_with_fermi_level_at_valence_band_top_eV": {"+1": -0.21, "0": 1.24}, "formation_energy_with_fermi_level_in_mid_gap_eV": 0.51, "growth_for_these_energies": {"chemical_potentials_from_elements_at_0_K_eV": {"N": -0.07}, "in_equilibrium_with": ["the phases into which the crystal would decompose, in its place", "elemental Zn", "solid Zn₃N₂ from the Materials Project"]}}, "structure": {"cell": {"a": 3.309, "c": 5.73}, "sites": [["Mg", "1a", 0, 0, 0], ["Zn", "2d", "1/3", "2/3", 0.3476], ["N", "2d", "1/3", "2/3", 0.7665]], "relaxed_in": "r²SCAN", "starting_structure": "a calculated one from the Alexandria database"}, "ground_state": {"method": "r²SCAN", "program": "our DFT code", "energy_above_hull_meV_per_atom": 30, "magnetic_order": "none"}, "notes_on_the_results": {"notes": ["Aligned by the mean electrostatic potential, HSE06's valence-band top lies 0.64 eV below r²SCAN's, and its conduction-band bottom 0.10 eV above r²SCAN's, whose gap is 0.71 eV with the supercell's settings. Unless it is said below, a deep level stays put while those edges move, so its depth changes by that edge's shift.", "The level (+1/0) is shallow: no supercell had that charge, and a hydrogen-like model with a calculated band mass of 0.13 free-electron masses binds it by under 0.01 eV.", "At a charge of +1, its 4 nearest Zn (at first 2.02 to 2.40 Å away) move about 0.1 Å inwards, and its 3 nearest Mg (at first 2.33 Å away) move about 0.2 Å outwards.", "By these energies the crystal can't form from N₂ at 1000 K and 1 bar (−1.03 eV for N), so, of the growths that its competing phases allow, the one that needs the least of that gas is taken, whether or not it is the best. These energies put the crystal 30 meV per atom above its competing phases of other formulas, so it is taken as level with them, which narrows the chemical potentials' range or fixes them.", "No run was made at a charge of 0, so a deeper state there isn't ruled out. No run was made at a negative charge, since the search stops where PBEsol shows no level of the defect's own for more electrons, so such a state isn't ruled out.", "With the Fermi level less than 0.21 eV above the valence-band top its energy is below zero, so it would form until it had pushed the Fermi level back.", "The remaining notes are on the crystal's structure and ground state.", "At its size, the gap in r²SCAN is typically 20 to 40% too narrow, by our tests, and can be under half the real one."]}, "run_times": {"this_property": ["Our DFT code, r²SCAN single point (5 atoms, 196 k-points): 4 s on 4 vCPUs (AMD EPYC).", "Our DFT code, HSE06 single point (5 atoms, 320 k-points): 12 s on 16 vCPUs (AMD EPYC).", "Our DFT code, r²SCAN single point with band energies (5 atoms, 375 k-points, bands at 4 k-points): 5 s on 4 vCPUs (AMD EPYC).", "Our DFT code, r²SCAN DFPT Γ-point phonons, permittivity and Born charges with their ground state (5 atoms, 847 k-points, further k-points of its own for the field's response): 34 s on 4 vCPUs (Intel Xeon 6975P-C).", "pydefect, finite-size charge corrections, 6 runs: 3 s each on 4 vCPUs (AMD EPYC), summing to 18 s.", "Its runs, timed or not, include those on the perfect crystal, and any on an element, but not those behind its hull of competing phases."]}}